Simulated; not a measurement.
{"formula": "Ce2WC2", "space_group": "P4_2/mnm", "property": "magnetic ground state among collinear orders", "method": {"name": "r²SCAN", "program": "dft", "known_error": "On compounds of Ce, Yb and the actinides in our tests, it told rightly whether a magnet has a net moment or is an antiferromagnet in 29 of 41, and gave moments to 30 of 43 that have no magnetic order."}, "notes": ["The moments are spins alone, and a site's is that within a sphere whose radius is about 0.4 of its atom's shortest bond.", "The values with spin–orbit coupling rest on a further run, with no atom moved and the spins started along c. All the others leave it out.", "r²SCAN leaves the 4f electron of trivalent Ce at the Fermi level, which can make an insulator a metal. A partly filled 4f shell has several states in r²SCAN, and a calculation can end in one that is up to 0.1 eV per atom above the lowest.", "The moment on Ce is the spin alone, without the orbital moment, which opposes the spin and is usually larger."], "caution": "Some of these results are doubtful; see the notes after them.", "structure": {"cell": {"a": 5.656, "c": 10.497}, "sites": [["Ce", "8j", 0.1866, 0.1866, 0.3432], ["W", "4f", 0.1792, 0.1792, 0], ["C", "4c", 0, 0.5, 0], ["C", "4e", 0, 0, 0.1431]], "relaxed_in": "r²SCAN", "starting_structure": "a calculated one from the Materials Project"}, "values": {"magnetic_order": "antiferromagnetic", "kind_of_order_is_decided_in_this_method": false, "net_moment_μB_per_formula_unit": 0.0, "site_moments_μB": {"Ce": [0.46, -0.46]}, "with_spin_orbit": {"sizes_of_spin_moments_μB": {"Ce": 0.43}}, "without_it_on_the_same_k_points": {"sizes_of_spin_moments_μB": {"Ce": 0.46}}, "list_of_orders": [{"order": "the ground state's order (spins opposed in none of the Ce–Ce pairs at 2.97 Å, all at 3.27 Å, none at 3.52 Å and all at 7.19 Å)", "energy_meV_per_magnetic_atom": -2.1}, {"order": "parallel spins", "energy_meV_per_magnetic_atom": 0}, {"order": "spins opposed in none of the Ce–Ce pairs at 2.97 Å, none at 3.27 Å, 1/4 at 3.52 Å and half at 7.19 Å", "energy_meV_per_magnetic_atom": 4.7}, {"order": "spins opposed in all of the Ce–Ce pairs at 2.97 Å, all at 3.27 Å, half at 3.52 Å and none at 7.19 Å (0.3 μB on Ce)", "energy_meV_per_magnetic_atom": 7.5}]}, "ground_state": {"method": "r²SCAN", "program": "dft", "energy_above_hull_meV_per_atom": 0}, "notes_on_the_results": {"notes": ["By their coarse meshes of k-points, the list's energies can be several meV off.", "The magnetic order is undecided, since the lowest states are too close to rank with confidence. One of them has a net moment of 1.1 μB per formula unit, and the values are for another. Spins are parallel out to 2.99 Å, and opposed in all of the Ce–Ce pairs at 3.29 Å and in none at 3.51 Å. The spins form (001) layers 2.0 to 3.3 Å apart, two up and two down. DFT often gives a metal weak moments that the real one lacks, so this one's may not be real.", "This is the lowest state found from 34 collinear starts. The list's distances and energies, per Ce, are from rougher runs with fewer k-points, on the structure relaxed from parallel spins. With the two compared states relaxed and with the full k-points, this state lies 2.0 meV per Ce below parallel spins. The list leaves out further states, from +8.2 up."]}}